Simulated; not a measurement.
{"formula": "In2Te3", "space_group": "I4_1md", "property": "point defect", "of": {"defect": "Zn on In's site"}, "method": {"name": "r²SCAN+rVV10 supercell at one k-point, searched from several starting structures in PBEsol, corrected for its size, and set against HSE06's band edges", "program": "VASP 6.6.1, with our DFT code for the band edges and the permittivity, and pydefect 0.10.1 for the correction", "known_error": "Twenty-four acceptors' levels were 0.26 eV from measured ones on average, and mostly too deep, and localised holes were up to 0.8 eV too deep; formation energies were 0.5 eV off for Schottky and Frenkel pairs, nearly all in halides, and a like calculation of neutral oxygen vacancies was 0.8 eV off."}, "notes": ["Charges from +1 to −1 were calculated, in a supercell of 50 atoms whose images lie 12.4 Å apart. There, at one mean-value k-point, away from Γ, VASP relaxed ten defect structures with PBEsol, and then, with r²SCAN+rVV10, the best at each charge that the defect held. A relaxation stops, often at its first step in the second functional, once it is predicted to gain under 4 meV more in the first or 8 meV in the second, and that gain is counted. One that runs out of steps may have up to 50 meV left. The size correction (after Kumagai and Oba) uses a static permittivity of 8.1 to 9.8 by axis.", "Only the nearest neighbours are listed, so longer bonds may be left out.", "The remaining notes are on the crystal's structure and ground state.", "The gap in r²SCAN+rVV10 is typically 20 to 30% too narrow, by our tests.", "With spin–orbit coupling a gap in r²SCAN+rVV10 is usually too narrow, so it needn't be nearer the real one than the gap without."], "caution": "Some of these results are doubtful; see the notes after them.", "structure": {"cell": {"a": 8.071, "c": 12.424}, "sites": [["In", "8b", 0, 0.2342, 0], ["Te", "4a", 0, 0, 0.6119], ["Te", "8b", 0, 0.2385, 0.2251]], "relaxed_in": "r²SCAN+rVV10", "starting_structure": "a calculated one from the Alexandria database"}, "values": {"host_band_gap_eV": 1.92, "stable_charges": [0, -1], "further_charges_may_be_stable": true, "transition_levels": [{"charges": "0/-1", "above_valence_band_eV": 0.4, "below_conduction_band_eV": 1.51, "kind": "hole localised at the defect"}], "formation_energy_with_fermi_level_at_valence_band_top_eV": {"+1": 1.34, "0": 1.04, "-1": 1.45}, "formation_energy_with_fermi_level_in_mid_gap_eV": 0.49, "growth_for_these_energies": {"favours_the_defect": "most", "chemical_potentials_from_elements_at_0_K_eV": {"Zn": -1.2, "In": -0.96}, "in_equilibrium_with": ["the phases into which the crystal would decompose, in its place", "solid In₇Te₁₀ from the Materials Project", "solid In₂Te₅ (structure by analogy)", "solid ZnIn₂Te₄ from the Materials Project"]}, "unpaired_electrons": {"0": 1, "-1": 0}, "capture_of_a_carrier": {"charge_before": 0, "captures": "electron", "zero_phonon_line_eV": 1.51, "relaxation_energy_eV": 0.43, "mean_phonon_energy_meV": 13, "huang_rhys_factor": 32.8, "classical_barrier_to_nonradiative_capture_eV": 0.69, "emission_peak_if_radiative_eV": 1.08, "emission_width_at_300_K_eV": 0.35}}, "ground_state": {"method": "r²SCAN+rVV10", "program": "our DFT code", "energy_above_hull_meV_per_atom": 39, "magnetic_order": "none"}, "notes_on_the_results": {"notes": ["Aligned by the mean electrostatic potential, HSE06's valence-band top lies 0.21 eV below r²SCAN+rVV10's, and its conduction-band bottom 0.22 eV above r²SCAN+rVV10's, whose gap is 1.48 eV with the supercell's settings. These values leave out spin–orbit coupling, which narrows the ground state's gap by 0.21 eV. Unless it is said below, a deep level stays put while those edges move, so its depth changes by that edge's shift.", "At the level (0/−1) the hole is localised on a pair of Te that were 4.11 Å apart. Its energy is taken from the orbital that it empties, in the distorted cell with that orbital filled, since r²SCAN would spread it out, and moves with the valence-band top from r²SCAN to HSE06. It isn't known whether the defect can turn positive, since no starting structure put a second hole into the first one's distortion.", "At a charge of −1, it has 4 Te at 2.58 to 2.72 Å, where In had 4 Te at 2.75 to 2.85 Å. At a charge of 0 the defect has the localised hole. It is shared by two Te, which close from 4.11 to 3.70 Å and hold 35% of its orbital each.", "At a charge of +1 it or the atoms near it can rearrange, but the best such structure that was found misses being stable by 0.30 eV where it comes nearest: it has 4 Te at 2.54 to 2.85 Å, where In had 4 Te at 2.75 to 2.85 Å, and lies 0.9 Å off the site, and one Te atom has moved 1.3 Å off its site, and two Te have formed a bond of 2.80 Å.", "These energies put the crystal 33 meV per atom above its competing phases of other formulas, so it is taken as level with them, which narrows the chemical potentials' range or fixes them.", "At a charge of 0 the defect can capture an electron from the conduction-band bottom, which frees 1.51 eV. The atoms then move, by 6.8 amu^½ Å in mass-weighted distance, and give 0.43 eV to phonons, so the emission peaks at 1.08 eV. Of that relaxation, 0.07 eV is the correction for the cell's size, mostly for the ions' polarisation beyond it. The motion and its forces are only those within the cell. By the forces that set off that motion, the phonons' mean energy is 13 meV, and so the Huang–Rhys factor is 33. That makes the band 0.18 eV wide at half its height in the cold, and 0.35 eV at 300 K. The two states' parabolas cross 0.69 eV up, which is the classical barrier to capture without light. Any error in HSE06's gap passes into these energies. Stiff modes rule the phonons' mean energy, so the Huang–Rhys factor is a lower bound. In our tests in GaN, this method's emission peaks were 0.15 to 0.9 eV too low.", "With the Fermi level less than 0.47 eV below the conduction-band bottom its energy is below zero, so it would form until it had pushed the Fermi level back.", "The remaining notes are on the crystal's structure and ground state.", "The crystal lies 39 meV per atom above another structure of this formula, one from our own calculations in space group Cc."]}, "run_times": {"this_property": ["Our DFT code, r²SCAN single point, 2 runs (10 atoms): 11 s (3×3×3 k-mesh) and 19 s (5×5×5 k-mesh) on 4 vCPUs (AMD EPYC).", "Our DFT code, r²SCAN single point with band energies, 2 runs (10 atoms, 3×3×3 k-mesh): 14 s (bands at 8 k-points) and 30 s (bands at 37 k-points) on 4 vCPUs (AMD EPYC).", "Our DFT code, HSE06 single point with band energies (10 atoms, 3×3×3 k-mesh, bands at 1 k-point): 50 s on 16 vCPUs (AMD EPYC).", "Our DFT code, r²SCAN single point with band energies (10 atoms, 75 k-points, bands at 4 k-points): 13 s on 4 vCPUs (AMD EPYC).", "Our DFT code, r²SCAN DFPT Γ-point phonons, permittivity and Born charges with their ground state (10 atoms, 75 k-points, further k-points of its own for the field's response): 72 s on 16 vCPUs (AMD EPYC).", "pydefect, finite-size charge corrections, 20 runs: 2 to 4 s each on 4 vCPUs, summing to 56 s.", "Its runs, timed or not, include those on the perfect crystal, and any on an element, but not those behind its hull of competing phases."]}}